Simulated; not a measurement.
{"material": "amorphous Ge₆Sb₆Te₈₈", "nominal_atomic_percent": {"Ge": 6.0, "Sb": 6.0, "Te": 88.0}, "how_its_cells_were_made": "A learned potential (a NEP) cooled 6 melts of about 100 atoms (starting temperature 1200 K) at 0.7 K/ps, under 0.3 GPa, and another, PET-MAD, annealed them. VASP, in r²SCAN+rVV10 without spin, then relaxed each glass's atoms and volume at 0 K. The melts were cooled under a load, which was chosen to bring six trial glasses near their measured densities. So fast a quench leaves more disorder than a real glass has, and the composition may really crystallise or unmix.", "cell": "Number 4 of 6. One cell's values scatter about the glass's.", "atoms_in_the_cell": {"Ge": 6, "Sb": 6, "Te": 88}, "structure": {"method": "A learned potential's quench, last relaxed in r²SCAN+rVV10 by our DFT code.", "cubic_cell_side_angstrom": 15.339, "positions_angstrom": {"Ge": [[12.3, 3.58, 5.87], [0.91, 9.12, 5.08], [4.12, 10.39, 3.04], [2.26, 0.52, 11.12], [12.93, 14.51, 14.75], [0.75, 0.48, 1.07]], "Sb": [[2.13, 13.93, 4.01], [4.01, 2.09, 2.16], [7.58, 9.0, 9.54], [11.93, 8.44, 0.92], [9.65, 6.25, 6.42], [11.37, 10.56, 12.89]], "Te": [[8.96, 11.31, 10.53], [13.76, 9.96, 14.64], [9.74, 3.15, 5.76], [7.8, 13.04, 7.17], [2.79, 1.72, 13.32], [5.94, 10.1, 7.54], [10.53, 5.38, 15.34], [11.4, 7.1, 10.46], [6.3, 12.44, 0.75], [6.48, 9.87, 2.01], [13.68, 6.05, 0.79], [10.22, 4.51, 2.72], [12.74, 12.92, 8.6], [15.2, 3.59, 10.02], [12.72, 9.17, 3.56], [12.2, 1.56, 0.19], [4.23, 11.61, 14.48], [2.88, 13.26, 10.96], [12.18, 3.52, 9.7], [12.44, 5.95, 7.06], [3.42, 8.49, 4.7], [14.49, 8.8, 10.89], [0.9, 12.29, 12.97], [14.94, 6.82, 4.51], [6.72, 1.44, 3.09], [11.54, 9.51, 9.03], [10.15, 7.89, 12.82], [5.31, 6.74, 7.25], [8.83, 14.58, 13.61], [10.69, 0.01, 4.17], [10.13, 14.91, 9.9], [4.68, 7.79, 15.22], [9.66, 15.2, 7.16], [12.23, 2.52, 12.35], [15.23, 0.15, 13.97], [15.12, 0.59, 10.2], [7.09, 5.67, 12.55], [6.76, 2.87, 7.44], [1.87, 7.34, 8.08], [5.32, 9.45, 11.43], [6.43, 2.3, 0.12], [2.99, 14.5, 1.33], [14.17, 7.37, 13.36], [4.3, 4.23, 6.78], [9.63, 13.37, 0.68], [2.4, 10.68, 1.07], [5.83, 0.58, 5.72], [6.5, 12.53, 11.12], [15.3, 9.43, 7.48], [10.11, 7.18, 3.56], [3.99, 4.93, 2.8], [0.16, 2.41, 4.45], [2.0, 6.07, 12.31], [13.95, 1.84, 6.84], [11.87, 13.62, 12.6], [1.58, 9.76, 11.95], [0.01, 12.91, 9.84], [9.65, 3.93, 12.83], [13.89, 12.06, 6.2], [4.49, 12.44, 4.64], [9.59, 10.65, 15.07], [1.16, 3.0, 1.46], [6.64, 4.72, 3.66], [6.77, 7.3, 4.84], [0.83, 6.75, 1.98], [9.59, 9.2, 7.04], [3.6, 10.08, 9.38], [3.96, 1.32, 9.33], [7.5, 15.2, 10.62], [7.13, 6.45, 15.2], [3.82, 4.76, 10.63], [9.89, 1.03, 1.61], [5.21, 3.38, 12.6], [9.25, 3.13, 10.05], [15.18, 10.76, 3.36], [10.62, 12.6, 3.93], [13.06, 3.67, 3.37], [1.16, 5.21, 6.35], [13.42, 12.94, 1.42], [14.81, 4.26, 12.66], [1.08, 13.46, 7.08], [3.07, 5.54, 14.88], [14.42, 15.1, 2.98], [3.1, 1.16, 5.08], [3.74, 14.11, 8.2], [7.81, 5.28, 8.91], [7.88, 12.44, 4.48], [6.15, 15.13, 14.29]]}}, "density": {"method": "The volume that VASP's r²SCAN+rVV10 gave after the learned potential's quench.", "known_error": "It was about 4% under the measured density in 32 chalcogenide glasses and films.", "g_per_cm3": 5.7}, "thermal_conductivity": {"method": "Calculated by the harmonic theory of Allen and Feldman, in r²SCAN+rVV10 without spin, by our plane-wave PAW DFT code. That relaxed the cell's atoms again at its volume, to 0.003 eV/Å, and found its force constants by perturbation theory, at 300 eV and Γ. They were interpolated to 4×4×4 wavevectors. The long-ranged forces of the Born charges are left out in this cell, where the filled and empty levels at that k-point, which may be a defect's, lie within 0.5 eV, and the levels there are smeared by 0.05 eV. A mode's diffusivity sums its couplings to the others by the heat flux, and we gave that sum's delta function a Gaussian's standard deviation of 0.26 meV, which is four spacings of the lower half of the modes. The modes have Bose–Einstein statistics, and the structure is frozen at every temperature. Anharmonicity, the long free paths of sound waves, any electrons' heat and a film's interfaces are left out.", "known_error": "It usually reads low, and it failed its check on changes. For about 35 chalcogenide glasses and films at room temperature, it gave a median of about 0.75 of the measured value, and 0.6 to 1.15 for eight in ten. Most bulk selenides read about 0.7, as did Ge₂Sb₂Te₅, the best-measured film, while one laboratory's films and two Te-rich glasses mostly read high. It followed the changes among bulk Ge–Ga–Se glasses, but among like tellurides it did worse than assuming none. Other temperatures are unchecked, and many such glasses soften or crystallise below 600 K.", "cautions": ["Some of these results are doubtful; see the notes after them."], "at_300_k_w_per_m_k": 0.14, "along_x_y_and_z_at_300_k_w_per_m_k": [0.143, 0.131, 0.145], "by_temperature_w_per_m_k": {"100 K": 0.133, "150 K": 0.137, "200 K": 0.139, "250 K": 0.139, "300 K": 0.14, "400 K": 0.14, "500 K": 0.14, "600 K": 0.14}, "notes_on_the_results": {"cautions": ["In this cell, some interpolated modes away from Γ are imaginary, and are left out."]}}, "run_times": ["r²SCAN+rVV10 relaxation, perturbation theory and Allen–Feldman sums in our DFT code (100 atoms): 3,150 s on 16 vCPUs (AMD EPYC)."]}